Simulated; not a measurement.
{"formula": "CrAsSe3", "space_group": "Pnma", "property": "magnetic ordering temperature, exchange couplings and magnons", "method": {"name": "r²SCAN+rVV10 fit to collinear orders' energies, with a classical Monte Carlo", "program": "The DFT code and UppASD 6.0.2", "known_error": "On insulators in our tests, it came within a quarter of the measured ordering temperature for 8 of 17, and was mostly too high."}, "notes": ["The couplings are from the energies of collinear orders, with the relaxed crystal held. 12 runs were made, in cells of up to 40 atoms. The k-meshes have 24 to 48 points.", "The Curie–Weiss temperature is much rougher than an ordering temperature, and can have the wrong sign where couplings compete.", "A coupling's neighbours are the number of such pairs that an atom of its first site has, on average.", "With the same couplings, quantum spins S would have mean-field and Curie–Weiss temperatures (S + 1)/S times as large as these classical ones.", "For Cr, Mn, Fe and Ni, r²SCAN's couplings are about 1.2 to 2.2 times too strong (judging by Alaei et al., arXiv:2504.15764). Classical spins order too low, which partly hides that in the temperature.", "The remaining notes are on the crystal's structure and ground state.", "Without a U, the gap in r²SCAN+rVV10 of a compound with moments on an open d shell can be several times too narrow.", "r²SCAN+rVV10 can choose the wrong magnetic order, or give one to a crystal that really has none."], "caution": "Some of these results are doubtful; see the notes after them.", "values": {"curie_temperature_K": null, "mean_field_temperature_K": 244, "curie_weiss_temperature_K": 244, "model_keeps_the_order": true, "magnon_bandwidth_meV": 65, "mean_spins_with_what_they_induce_μB": {"Cr": 3.0}, "chief_couplings": [{"pair": "Cr–Cr", "distance_Å": 3.59, "neighbours": 2, "J_meV": 15.9}, {"pair": "Cr–Cr", "distance_Å": 3.68, "neighbours": 2, "J_meV": 15.7}]}, "structure": {"cell": {"a": 9.336, "b": 3.676, "c": 13.117}, "sites": [["Cr", "4c", 0.1547, 0.25, 0.0419], ["As", "4c", 0.0491, 0.25, 0.6464], ["Se", "4c", -0.0019, 0.25, 0.8883], ["Se", "4c", 0.1705, 0.25, 0.4797], ["Se", "4c", 0.293, 0.25, 0.2089]], "relaxed_in": "r²SCAN+rVV10", "starting_structure": "a calculated one from the Alexandria database"}, "ground_state": {"method": "r²SCAN+rVV10", "program": "dft", "energy_above_hull_meV_per_atom": 0, "magnetic_order": "ferromagnetic"}, "notes_on_the_results": {"notes": ["They are fitted to E = −Σ J e·e over pairs of unit vectors, so a positive J favours parallel spins. There are 5 couplings, out to 7.2 Å, which take in those of longer bonds. Of the couplings, 3 are too small to tell from none, and taken as none. The fit has no separate term for one bond within that reach, at 6.32 Å, so its coupling is either missing or taken in by others. The model lacks a coupling between spins two steps apart along a row of neighbours, at 7.4 Å, which no order in a merely doubled cell can show. The fit misses the energies by 2.8 meV per spin, where those energies span 52 meV per spin. So large a misfit could hide weak couplings that matter, so the results are rough.", "All of one atom's couplings add up to: Cr +63.2 meV.", "In the model this order is stable against every small turn, so no spiral, canting or other order lies lower. But the coupling that the model lacks, two steps along a row, can turn such an order into a spiral, and usually lowers the ordering temperature. So a spiral isn't ruled out for the crystal.", "In a classical Monte Carlo (UppASD) it orders at 8.7 K, against 244 K in mean field. Its couplings of over a twentieth of the strongest join the spins only into chains. The Monte Carlo's figure then rests on what little holds the order together, and on the shape of the sample that was simulated, so it isn't given as a value. Whether and where the real crystal orders would also depend on quantum fluctuations and on the anisotropy, which is left out.", "The magnons are from linear spin-wave theory without anisotropy, and some spins twist almost freely, at least in one direction, so no stiffness is given for the long waves."]}, "run_times": {"this_property": ["r²SCAN+rVV10 single point, 12 runs (spin-polarised): from 19 s (20 atoms, 48 k-points) to 40 s (40 atoms, 24 k-points) on 16 vCPUs, summing to 5.4 min.", "UppASD, classical Heisenberg Monte Carlo temperature scan with the model's ground state and spin waves (4 spins and 8 couplings per cell, supercells of some thousands of spins): 13 s on 16 vCPUs (Intel Xeon).", "Together these used 89 vCPU-minutes."]}}